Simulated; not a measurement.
{"reaction": "Si(NMe2)4 + NH3 → Si(NH2)(NMe2)3 + HNMe2", "what": "Exchange of NMe2 in tetrakis(dimethylamino)silane with NH3, in the gas", "ligands": {"NMe2": "dimethylamido", "NH2": "amido"}, "about": "Each species is calculated as one uncharged molecule in vacuum, in its lowest form found, whatever its form in a real solid, liquid or vapour. Molecules are chosen to fill series, and some have never been made.", "series": ["Exchange of NMe2 in M(NMe2)4 with NH3, in the gas", "Exchange of X in Si(NMe2)3X with NH3, in the gas", "Exchange of X in SiX4 with NH3, in the gas", "Exchange of NMe2 in Si(NMe2)3Z with NH3, in the gas", "Exchange of NMe2 in Si(NMe2)Z3 with NH3, in the gas", "Exchange of NMe2 in Si(NMe2)4 with a co-reactant, in the gas"], "method": {"program": "The DFT code, in Gaussian basis sets, with all electrons and scalar relativity (X2C).", "structures": "Shapes, conformers and spins were searched with the learned potential OrbMol-v2. The lowest few of each spin were then relaxed in PBE0-D3(BJ), which also gave the harmonic vibrations. That used x2c-TZVPPall on C and H, and the energies' basis on other atoms.", "energies": "Single points on those structures, each with a search for lower electronic states, in x2c-TZVPPall (quadruple zeta from K on) with added diffuse functions, and with no counterpoise correction. Open shells are unrestricted, and so is a singlet where that lowers it. Each species has the spin that is lowest in ωB97M-V, which is the main method. ωB97M(2) is a double hybrid.", "CCSD(T)": "On restricted Hartree–Fock orbitals, in x2c-TZVPPall, plus MP2's change on going to x2c-QZVPPall with added diffuse functions. Hf to Hg instead have cc-pwCVTZ-PP and cc-pwCVQZ-PP, with core potentials. The valence is correlated, with any shells just under it, and the rest is frozen. It isn't extrapolated to a complete basis.", "thermal_terms": "An ideal gas at 1 bar, of rigid rotors with PBE0-D3(BJ)'s unscaled harmonic vibrations. The entropy of modes under about 100 cm⁻¹ is damped by Grimme's formula. Only one conformer counts, so entropies and free energies of floppy molecules are rough. All the methods share these terms, and the spin–orbit shift.", "charges_and_bond_orders": "Intrinsic charges and spin populations come from the DFT code's own form of intrinsic atomic orbitals, and bond orders are Wiberg–Mayer indices in similar orbitals.", "spin_orbit_coupling": "Only degenerate radicals' first-order lowering is counted, from their PBE0 orbitals, or for a free atom from the DFT code's built-in PBE atom."}, "check_against_measurements": "This reaction counts as unchecked, as the check had too few cases like it. On 30 measured exchange enthalpies (nearly all the mean, per ligand, of replacing all of a centre's halides, methyls or hydrides with HF or water), ωB97M-V is off by a mean of 5 kJ/mol (11%), and passes the marks that were set beforehand.", "check_of_the_search": "Of 139 random reactions that were searched again, with 2.5 times the effort and other random starts, 0 of 263 species and 2 of 32 saddles came out over 4 kJ/mol lower. The largest fall in a barrier was 41 kJ/mol (13%). The reaction enthalpies moved by a mean of 0.1 kJ/mol (0.04%). That leaves out 1 whose repeat hadn't ended.", "products_less_reactants": {"enthalpy_at_298_K_kJ_per_mol": {"ωB97M-V": 8.6, "PBE0-D3(BJ)": 7.1, "r²SCAN-D4": 6.3, "ωB97M(2)": 8.4, "CCSD(T)": 9.1}, "agreement": "The 5 values agree on its sign. They span 3 kJ/mol, or 32% of ωB97M-V's.", "its_parts_kJ_per_mol": {"ωB97M-V electronic energy": 8.1, "spin–orbit shift": 0.0, "PBE0-D3(BJ) zero-point energy": 2.9, "heating to 298 K": -2.5}, "PBE0-D3(BJ)_entropy_at_298_K_J_per_mol_K": 45, "ωB97M-V_Gibbs_energy_at_1_bar_kJ_per_mol": {"298 K": -5, "500 K": -15, "700 K": -24}, "D3(BJ)_dispersion's_part_of_PBE0's_value_kJ_per_mol": 13.3}, "barrier": {"path": "One step, in the reactant's spin, in which one molecule of the co-reactant binds to the centre, and passes a hydrogen to the leaving ligand's donor atom. No other mechanism was searched, and one may be faster. Any complex of the two reactants isn't calculated here. Where a Lewis acid meets a base such as NH3 or H2O, the barrier from their complex can be higher by 100 kJ/mol or more.", "search": "It's the lowest found in 40 tries with the learned potential OrbMol-v2, refined in PBE0-D3(BJ). Only the potential's own saddle, which lies close by, was followed downhill to both sides.", "check_against_measurements": "This kind of step is unchecked, as the check had no such case. A check on 9 measured activation energies (of β-hydride elimination from alkyls of B, Al and Ga, and of the decay of SiH4, Si2H6 and GeH4) missed its marks, as only 5 gave a saddle in PBE0. With ωB97M-V added for such saddles, 9 of the same cases give one, and ωB97M-V is off by a mean of 10 kJ/mol (6.3%), and most on Si2H6, whose saddle lies under its products. Its changes between like molecules are 83% off, and too few are clear for a verdict.", "from_the_separate_reactants_to_the_saddle_without_tunnelling": {"enthalpy_at_298_K_kJ_per_mol": {"ωB97M-V": 153.0, "PBE0-D3(BJ)": 142.3, "r²SCAN-D4": 139.3, "ωB97M(2)": 153.7, "CCSD(T)": 152.9}, "agreement": "The 5 values agree on its sign. They span 14 kJ/mol, or 9% of ωB97M-V's.", "its_parts_kJ_per_mol": {"ωB97M-V electronic energy": 158.3, "spin–orbit shift": 0.0, "PBE0-D3(BJ) zero-point energy": 1.5, "heating to 298 K": -6.8}, "PBE0-D3(BJ)_entropy_at_298_K_J_per_mol_K": -163, "ωB97M-V_Gibbs_energy_at_1_bar_kJ_per_mol": {"298 K": 202, "500 K": 234, "700 K": 265}, "D3(BJ)_dispersion's_part_of_PBE0's_value_kJ_per_mol": -19.1}, "saddle_in_PBE0-D3(BJ)": {"imaginary_wavenumber_cm⁻¹": 949, "breaking": [{"bond": "N–H", "length_Å": 1.349, "order": 0.38}, {"bond": "Si–N", "length_Å": 1.934, "order": 0.52}], "forming": [{"bond": "N–H", "length_Å": 1.202, "order": 0.47}, {"bond": "Si–N", "length_Å": 2.032, "order": 0.46}], "moving_hydrogen's_intrinsic_charge_e": 0.31, "centre's_intrinsic_charge_e": 1.42, "atoms_Å": "Si 0.000 0.000 0.000; C -0.786 -0.748 2.721; N -1.051 0.160 1.616; C -1.544 1.467 2.011; H 0.033 -0.414 3.361; H -0.520 -1.727 2.321; H -1.681 -0.856 3.342; H -2.411 1.358 2.671; H -1.853 2.017 1.122; H -0.793 2.064 2.533; C -0.938 0.813 -2.544; N -0.396 1.154 -1.254; C -0.102 2.563 -1.190; H -1.928 1.265 -2.717; H -0.281 1.178 -3.345; H -1.030 -0.263 -2.670; H -1.009 3.157 -1.370; H 0.297 2.827 -0.213; H 0.634 2.866 -1.950; C 1.782 1.282 1.958; N 1.394 0.916 0.633; C 2.485 1.136 -0.281; H 2.089 2.340 2.008; H 2.646 0.698 2.325; H 0.980 1.149 2.675; H 2.209 0.841 -1.294; H 3.383 0.563 0.000; H 2.780 2.196 -0.309; C 0.490 -2.528 -1.223; N 0.823 -1.523 -0.245; C 2.016 -1.905 0.467; H 0.185 -3.480 -0.760; H 1.361 -2.749 -1.854; H -0.311 -2.200 -1.881; H 2.262 -1.178 1.237; H 1.881 -2.882 0.953; H 2.883 -2.000 -0.202; N -1.770 -0.925 -0.377; H -1.806 -0.395 0.863; H -2.400 -0.536 -1.062; H -1.821 -1.932 -0.429"}}, "rates": {"method": "Transition-state theory for this one path, with no tunnelling or recrossing, for a free precursor molecule in 100 Pa of the co-reactant. It's capped where the step or its reverse would outrun the collisions of hard spheres 5 Å across. Where the two bind by over about 90 kJ/mol, most of the precursor can be held as their complex, and reacts more slowly than this. It's the forward rate alone, in the high-pressure limit, so a small molecule at a reactor's pressure can be far slower, and a surface far faster. The rates aren't checked against measurements, and an error of 10 kJ/mol changes one 8-fold at 300 °C. The methods share their entropies, whose error can be tenfold too, and isn't in the spread.", "200 °C": {"log10_of_the_rate_per_s": {"ωB97M-V": -15.4, "PBE0-D3(BJ)": -14.2, "r²SCAN-D4": -13.9, "ωB97M(2)": -15.4, "CCSD(T)": -15.3}, "spread_across_methods_in_powers_of_ten": 1.6, "in_ωB97M-V": {"set_by": "the saddle", "ΔH_kJ_per_mol": 153, "log10_of_the_prefactor_of_exp(−ΔH/RT)_per_s": 1.6}}, "300 °C": {"log10_of_the_rate_per_s": {"ωB97M-V": -12.3, "PBE0-D3(BJ)": -11.3, "r²SCAN-D4": -11.1, "ωB97M(2)": -12.4, "CCSD(T)": -12.3}, "spread_across_methods_in_powers_of_ten": 1.3, "in_ωB97M-V": {"set_by": "the saddle", "ΔH_kJ_per_mol": 154, "log10_of_the_prefactor_of_exp(−ΔH/RT)_per_s": 1.7}}, "400 °C": {"log10_of_the_rate_per_s": {"ωB97M-V": -10.1, "PBE0-D3(BJ)": -9.3, "r²SCAN-D4": -9.1, "ωB97M(2)": -10.2, "CCSD(T)": -10.1}, "spread_across_methods_in_powers_of_ten": 1.1, "in_ωB97M-V": {"set_by": "the saddle", "ΔH_kJ_per_mol": 155, "log10_of_the_prefactor_of_exp(−ΔH/RT)_per_s": 1.9}}}, "species": [{"species": "Si(NMe2)4", "name": "tetrakis(dimethylamino)silane", "formula": "C8H24N4Si", "spin": "singlet", "starts_relaxed": {"by the learned potential": 32, "by DFT, until clearly higher": 1}, "in_PBE0-D3(BJ)": {"bonds_to_the_centre": [{"ligand": "NMe2", "count": 4, "distances_Å": {"Si–N": 1.72}, "bond_order": 0.81, "relaxed_force_constant_N_per_m": 415, "ligand's_intrinsic_charge_e": -0.37}], "angles_degrees": {"N–Si–N": [104, 105, 112]}, "centre's_charge_e": {"intrinsic": 1.48, "Bader": 3.15}, "dipole_moment_D": 0.0, "highest_filled_level_eV": -5.83, "orbital_gap_eV": 5.56, "zero_point_energy_kJ_per_mol": 872.4, "entropy_at_298_K_J_per_mol_K": 561, "strongest_harmonic_infrared_bands_[cm⁻¹,km/mol]": [[1024, 586], [1240, 153], [1332, 280], [2972, 843], [3007, 400]], "atoms_Å": "Si 0.000 0.000 0.000; C -1.850 -1.029 1.787; N -0.995 0.062 1.402; C -1.257 1.271 2.139; H -1.769 -1.229 2.863; H -1.569 -1.940 1.259; H -2.910 -0.827 1.572; H -2.298 1.609 2.023; H -0.603 2.073 1.799; H -1.086 1.124 3.214; C -0.376 0.290 -2.747; N -0.830 0.545 -1.405; C -1.888 1.519 -1.343; H -1.187 -0.112 -3.369; H -0.014 1.203 -3.243; H 0.438 -0.435 -2.742; H -2.737 1.213 -1.968; H -2.251 1.626 -0.321; H -1.566 2.510 -1.694; C 2.005 0.993 1.662; N 1.346 1.000 0.383; C 2.079 1.722 -0.624; H 2.123 2.012 2.054; H 3.012 0.552 1.607; H 1.426 0.418 2.385; H 1.511 1.766 -1.553; H 3.053 1.261 -0.844; H 2.273 2.753 -0.303; C -0.372 -2.553 -1.054; N 0.478 -1.608 -0.380; C 1.659 -2.211 0.180; H -0.700 -3.365 -0.388; H 0.150 -3.024 -1.899; H -1.261 -2.056 -1.443; H 2.308 -1.451 0.614; H 1.422 -2.944 0.965; H 2.233 -2.738 -0.593"}}, {"species": "NH3", "name": "ammonia", "formula": "H3N", "smiles": "N", "spin": "singlet"}, {"species": "Si(NH2)(NMe2)3", "name": "aminotris(dimethylamino)silane", "formula": "C6H20N4Si", "spin": "singlet", "starts_relaxed": {"by the learned potential": 32, "by DFT, until clearly higher": 2}, "in_PBE0-D3(BJ)": {"bonds_to_the_centre": [{"ligand": "NH2", "count": 1, "distances_Å": {"Si–N": 1.719}, "bond_order": 0.84, "relaxed_force_constant_N_per_m": 383, "ligand's_intrinsic_charge_e": -0.38}, {"ligand": "NMe2", "count": 3, "distances_Å": {"Si–N": 1.719}, "bond_order": 0.8, "relaxed_force_constant_N_per_m": 406, "ligand's_intrinsic_charge_e": -0.38}], "angles_degrees": {"N–Si–N": [104, 105, 111, 112, 113]}, "centre's_charge_e": {"intrinsic": 1.51, "Bader": 3.16}, "dipole_moment_D": 0.59, "highest_filled_level_eV": -5.91, "orbital_gap_eV": 5.64, "zero_point_energy_kJ_per_mol": 722.9, "entropy_at_298_K_J_per_mol_K": 527, "strongest_harmonic_infrared_bands_[cm⁻¹,km/mol]": [[1024, 414], [1331, 213], [2970, 478], [2975, 150], [3011, 310]], "atoms_Å": "Si 0.000 0.000 0.000; N 1.667 0.293 0.297; H 2.193 -0.255 0.957; H 2.042 1.222 0.214; C -0.517 0.413 -2.689; N -0.548 0.922 -1.344; C -0.646 2.358 -1.280; H -0.489 -0.676 -2.683; H -1.415 0.721 -3.242; H 0.354 0.772 -3.257; H -0.683 2.690 -0.242; H -1.558 2.713 -1.779; H 0.204 2.857 -1.769; C 0.877 -2.439 -1.032; N -0.096 -1.692 -0.276; C -1.309 -2.428 -0.036; H 1.766 -1.834 -1.207; H 0.484 -2.759 -2.009; H 1.179 -3.347 -0.495; H -1.835 -2.682 -0.968; H -1.991 -1.849 0.588; H -1.098 -3.371 0.485; C -0.604 0.304 2.677; N -1.006 0.487 1.308; C -2.405 0.795 1.170; H 0.471 0.134 2.742; H -1.111 -0.550 3.150; H -0.836 1.193 3.277; H -2.654 1.736 1.679; H -3.047 0.015 1.606; H -2.667 0.898 0.117"}}, {"species": "HNMe2", "name": "dimethylamine", "formula": "C2H7N", "smiles": "CNC", "spin": "singlet"}], "run_times": ["search over shapes, conformers and spins, with the learned potential OrbMol-v2, 4 runs (4 to 37 atoms): 11 to 186 s each on 4 vCPUs (AMD EPYC).", "PBE0-D3(BJ) relaxations and vibrations, in the DFT code, 2 runs (31 to 37 atoms): 102 to 152 s each on 16 vCPUs (AMD EPYC).", "single points in four functionals, with PBE0's charges and bond orders, in the DFT code, 3 runs (31 to 41 atoms): 76 to 176 s each on 16 vCPUs (AMD EPYC).", "PBE0-D3(BJ) relaxations and vibrations, in the DFT code, 2 runs (4 to 10 atoms): 7 to 17 s each on 4 vCPUs (AMD EPYC).", "single points in four functionals, with PBE0's charges and bond orders, in the DFT code, 2 runs (4 to 10 atoms): 15 to 28 s each on 4 vCPUs (AMD EPYC).", "CCSD(T) in a triple-zeta basis, and MP2 in a quadruple-zeta one, in the DFT code, 3 runs (31 to 41 atoms): 42 to 102 s each on one H200.", "CCSD(T) in a triple-zeta basis, and MP2 in a quadruple-zeta one, in the DFT code (4 atoms): 3 s on 4 vCPUs (AMD EPYC).", "CCSD(T) in a triple-zeta basis, and MP2 in a quadruple-zeta one, in the DFT code (10 atoms): 11 s on 8 vCPUs (AMD EPYC).", "search for the saddle point, with the learned potential OrbMol-v2 (41 atoms): 1,256 s on 4 vCPUs (AMD EPYC).", "PBE0-D3(BJ) saddle search and vibrations, in the DFT code (41 atoms): 225 s on 16 vCPUs (AMD EPYC)."]}